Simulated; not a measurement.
{"formula": "AgGaSeS", "space_group": "Cc", "property": "surface energy and band edges", "of": {"face": "(0 1 0)", "termination": "AgSe, with Ga at 0.16 Å beneath it as cut"}, "method": {"name": "r²SCAN on a slab, with HSE06 for the band edges that are marked so", "program": "dft", "known_error": "In our tests on ten faces, ionisation energies were on average 0.4 eV off in HSE06 and 0.8 in r²SCAN, and up to 1.1 and 1.7 too low (MgO), and seven faces' affinities 0.3 and 0.4 eV off on average, and up to 0.9 and 1.2; the surface energy is untested."}, "notes": ["The cut breaks 4.5 Ag–S (2.53 Å) and 4.5 Ga–Se (2.41 Å) bonds per nm², for the two new faces together.", "The slab is bare and stoichiometric. A learned potential (PET-OMat) chose its cut and starting positions, from which r²SCAN relaxed it, with its middle held. A reconstruction may have been missed.", "The remaining notes are on the crystal's structure and ground state.", "r²SCAN puts Cu's and Ag's filled d levels too high, so such a compound's gap is typically 0.6 to 1.1 eV too narrow, and can close."], "values": {"surface_energy_J_per_m2": 0.39, "ionisation_energy_eV": 5.8, "electron_affinity_eV": 4.61, "ionisation_energy_hse06_eV": 6.22, "electron_affinity_hse06_eV": 4.41, "gap_at_face_eV": 1.2, "tensile_surface_stress_averaged_over_directions_N_per_m": 0.5, "outer_atoms_move_out_from_slab_middle_A": {"Se": 0.47, "Ag": -0.61}}, "structure": {"cell": {"a": 8.315, "b": 8.338, "c": 6.71, "beta": 127.41}, "sites": [["Ag", "4a", 0, 0.1449, 0], ["Ga", "4a", 0.0147, 0.3787, 0.5024], ["Se", "4a", 0.1504, 0.1361, 0.746], ["S", "4a", 0.1206, 0.3995, 0.2571]], "relaxed_in": "r²SCAN", "starting_structure": "a calculated one from the Materials Project", "slab": {"atoms": 40, "thickness_A": 20.8, "surface_cell": {"a": 6.71, "b": 6.81, "gamma": 104.1}}}, "ground_state": {"method": "r²SCAN", "program": "dft", "energy_above_hull_meV_per_atom": 3, "magnetic_order": "none"}, "notes_on_the_results": {"notes": ["Another cut of this face gives 0.4 J/m²."]}, "run_times": {"this_property": ["The learned potential PET-OMat, first guess at the structure, which DFT may not use (8 atoms): 13 s on 4 vCPUs (AMD EPYC).", "The learned potential PET-OMat, screening and relaxations of candidate slabs, 3 runs (at most 128 atoms): from 95 s (1 face) to 7.2 min (13 faces) on 16 vCPUs (AMD EPYC), summing to 10 min.", "r²SCAN relaxation in a fixed cell, 4 runs (24 atoms, 9 k-points, cell with vacuum, 5 steps): 41 to 69 s each on 4 vCPUs (Intel Xeon 6975P-C), summing to 3.6 min.", "r²SCAN single point, 7 runs: from 12 s (8 atoms, 60 k-points) to 49 s (24 atoms, 12 k-points, cell with vacuum) on 4 vCPUs, summing to 3.5 min.", "r²SCAN relaxation in a fixed cell, 8 runs (9 k-points, cell with vacuum): from 13 s (24 atoms, 4 steps) to 62 s (40 atoms, 5 steps) on 16 vCPUs, summing to 3.7 min.", "r²SCAN single point, 11 runs (cell with vacuum): from 12 s (24 atoms, 12 k-points) to 36 s (40 atoms, 9 k-points) on 16 vCPUs, summing to 3.3 min.", "r²SCAN single point, 7 runs (24 atoms, cell with vacuum): from 15 s to 48 s (both of those: 6 k-points) on 4 vCPUs, summing to 3.6 min.", "r²SCAN single point with band energies, 6 runs (cell with vacuum): from 30 s (32 atoms, 12 k-points, bands at 29 k-points) to 94 s (40 atoms, 9 k-points, bands at 20 k-points) on 16 vCPUs, summing to 7.1 min.", "r²SCAN single point with band energies, 2 runs (8 atoms, bands at 1 k-point): 13 s (45 k-points) and 15 s (75 k-points) on 4 vCPUs (Intel Xeon).", "HSE06 single point with band energies (8 atoms, 75 k-points, bands at 3 k-points): 33 s on 16 vCPUs (AMD EPYC).", "HSE06 single point, 6 runs (24 atoms, cell with vacuum): from 23 s (4 k-points) to 1.9 min (6 k-points) on 16 vCPUs, summing to 4.7 min.", "Together these used 8.7 vCPU-hours.", "These runs were for 6 cuts of its faces together."]}}